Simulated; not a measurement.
{"formula": "Gd4Sb3", "space_group": "I-43d", "property": "orbital make-up of the electronic states", "method": {"name": "r²SCAN+rVV10, with Löwdin's projections of the states", "program": "our DFT code", "known_error": "In our tests on 61 crystals, our DFT code and VASP agreed within 0.05 eV on a centre and 1 point on a share nine times in ten, but another choice of orbitals often changes a share by 10 to 60% of itself, and typically moves a centre by 0.1 eV, or by 0.3 for an early metal's d and 0.7 for a metal's p."}, "notes": ["Our DFT code projects the states on free atoms' orbitals, made orthogonal by Löwdin's method, and our own script averages over energy, so counts and shares are approximate.", "A shell's centre is the mean energy of the middle 80% of its filled states, over all its element's atoms, and its marks are the means around their 10% and 90% points. Its count includes its share of the bonds, so a formally empty shell has one too.", "r²SCAN puts Gd's filled 4f states about 3 eV too high, and its empty ones too low.", "Energies are from the Fermi level, and states are counted down to −12 eV, or −17 for Gd 5d, Sb 5s and Sb 5p. A shell may have gaps between its marks, so its centre is a mean and needn't be a level. Weight in a distant band can pull a mark far out, and the centre too.", "Densities of states are of both spins, and are converged to about 5%, except beside narrow peaks and in dips. Those at the Fermi level are averaged over about 0.1 eV, so beside a steep edge they take in its tail.", "The rest of the states lies in shells that aren't named, such as most elements' outer s, or in no orbital, as between the atoms. Most metals' empty p shells aren't projected on, so their neighbours' counts and shares take in part of that weight.", "The d shell of Gd is wide enough to take in part of the neighbours' states, so its weight in the filled states and at the Fermi level can be too high.", "These states are calculated without spin–orbit coupling, which would split Gd 4f and Sb 5p."], "caution": "The crystal's structure or ground state is in some doubt; see the notes after the results.", "structure": {"cell": {"a": 9.265}, "sites": [["Gd", "16c", 0.0735, 0.0735, 0.0735], ["Sb", "12a", 0.375, 0, 0.25]], "relaxed_in": "r²SCAN+rVV10", "starting_structure": "a calculated one from the Materials Project"}, "values": {"filled_shells": {"Gd 5d": {"electrons_per_atom": 2.2, "centre_eV": -2.43, "lower_mark_eV": null, "upper_mark_eV": -0.5}, "Gd 4f": {"electrons_per_atom": 7.0, "centre_eV": -5.9, "lower_mark_eV": -5.9, "upper_mark_eV": -5.9}, "Sb 5s": {"electrons_per_atom": 1.5, "centre_eV": -9.69, "lower_mark_eV": -10.2, "upper_mark_eV": -8.8}, "Sb 5p": {"electrons_per_atom": 3.7, "centre_eV": -2.89, "lower_mark_eV": -4.3, "upper_mark_eV": -1.8}}, "states_at_the_fermi_level_per_eV_per_atom": 0.15, "mean_states_per_eV_per_atom_in_ranges_from_the_fermi_level": {"−1.5 to 0 eV": 0.31, "−0.3 to 0 eV": 0.3, "0 to 0.3 eV": 0.2, "0 to 1.5 eV": 3.06}, "shares_at_the_fermi_level_percent": {"Gd 5d": 83, "Sb 5p": 10, "Sb 5s": 1, "the rest": 6}, "states_at_the_fermi_level_per_eV_per_atom_of_its_element": {"Gd 5d": 0.22, "Gd 4f": 0.001, "Sb 5s": 0.002, "Sb 5p": 0.035}}, "ground_state": {"method": "r²SCAN+rVV10", "program": "our DFT code", "energy_above_hull_meV_per_atom": 0, "magnetic_order": "ferromagnetic"}, "notes_on_the_results": {"notes": ["Part of Gd 5d lies far down, among the s bands, which pull its lower mark down to −7.2 eV, so that isn't given as a value.", "Within 1.5 eV of the Fermi level the density of states, per eV and atom and averaged over about 0.1 eV, is highest (10.89) at +1.30 eV. It stays above half of that from +1.12 to +1.48 eV. Within 1.5 eV of the Fermi level it is lowest (0.048) at −1.15 eV.", "The remaining notes are on the crystal's structure and ground state.", "The ground state's bands, in r²SCAN+rVV10, touch or overlap only slightly, and that functional can close a real gap.", "r²SCAN+rVV10 can choose the wrong magnetic order in a metal."]}, "run_times": {"this_property": ["Our DFT code, r²SCAN+rVV10 single point with density of states (14 atoms, 6×6×6 k-mesh, 10×10×10 k-mesh for the density of states, spin-polarised): 2.4 min on 16 vCPUs (AMD EPYC)."]}}